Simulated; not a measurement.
{"reaction": "Si(NMe2)3(O2CH) → SiH(NMe2)3 + CO2", "what": "β-Hydride elimination from O2CH in tris(dimethylamino)(formato)silane, in the gas", "ligands": {"NMe2": "dimethylamido", "O2CH": "formato"}, "about": "Each species is calculated as one uncharged molecule in vacuum, in its lowest form found, whatever its form in a real solid, liquid or vapour. Molecules are chosen to fill series, and some have never been made.", "series": ["β-Hydride elimination from O2CH in M(NMe2)3(O2CH), in the gas", "β-Hydride elimination from X in Si(NMe2)3X, in the gas", "β-Hydride elimination from O2CH in Si(O2CH)Z3, in the gas"], "method": {"program": "The DFT code, in Gaussian basis sets, with all electrons and scalar relativity (X2C).", "structures": "Shapes, conformers and spins were searched with the learned potential OrbMol-v2. The lowest few of each spin were then relaxed in PBE0-D3(BJ), which also gave the harmonic vibrations. That used x2c-TZVPPall on C and H, and the energies' basis on other atoms.", "energies": "Single points on those structures, each with a search for lower electronic states, in x2c-TZVPPall (quadruple zeta from K on) with added diffuse functions, and with no counterpoise correction. Open shells are unrestricted, and so is a singlet where that lowers it. Each species has the spin that is lowest in ωB97M-V, which is the main method. ωB97M(2) is a double hybrid.", "CCSD(T)": "On restricted Hartree–Fock orbitals, in x2c-TZVPPall, plus MP2's change on going to x2c-QZVPPall with added diffuse functions. Hf to Hg instead have cc-pwCVTZ-PP and cc-pwCVQZ-PP, with core potentials. The valence is correlated, with any shells just under it, and the rest is frozen. It isn't extrapolated to a complete basis.", "thermal_terms": "An ideal gas at 1 bar, of rigid rotors with PBE0-D3(BJ)'s unscaled harmonic vibrations. The entropy of modes under about 100 cm⁻¹ is damped by Grimme's formula. Only one conformer counts, so entropies and free energies of floppy molecules are rough. All the methods share these terms, and the spin–orbit shift.", "charges_and_bond_orders": "Intrinsic charges and spin populations come from the DFT code's own form of intrinsic atomic orbitals, and bond orders are Wiberg–Mayer indices in similar orbitals.", "spin_orbit_coupling": "Only degenerate radicals' first-order lowering is counted, from their PBE0 orbitals, or for a free atom from the DFT code's built-in PBE atom."}, "check_against_measurements": "This kind of step is unchecked, as the check had no such case. On 16 measured enthalpies of reductive elimination (of H2, CH4, SiH4 or a halogen, mostly from groups 13 and 14), ωB97M-V is off by a mean of 11 kJ/mol (3.7%), and passes the marks that were set beforehand.", "check_of_the_search": "Of 139 random reactions that were searched again, with 2.5 times the effort and other random starts, 0 of 263 species and 2 of 32 saddles came out over 4 kJ/mol lower. The largest fall in a barrier was 41 kJ/mol (13%). The reaction enthalpies moved by a mean of 0.1 kJ/mol (0.04%). That leaves out 1 whose repeat hadn't ended.", "products_less_reactants": {"enthalpy_at_298_K_kJ_per_mol": {"ωB97M-V": 96.2, "PBE0-D3(BJ)": 90.4, "r²SCAN-D4": 87.7, "ωB97M(2)": 86.8, "CCSD(T)": 92.3}, "agreement": "The 5 values agree on its sign. They span 9 kJ/mol, or 10% of ωB97M-V's.", "its_parts_kJ_per_mol": {"ωB97M-V electronic energy": 107.9, "spin–orbit shift": 0.0, "PBE0-D3(BJ) zero-point energy": -12.3, "heating to 298 K": 0.6}, "PBE0-D3(BJ)_entropy_at_298_K_J_per_mol_K": 144, "ωB97M-V_Gibbs_energy_at_1_bar_kJ_per_mol": {"298 K": 53, "500 K": 23, "700 K": -7}, "D3(BJ)_dispersion's_part_of_PBE0's_value_kJ_per_mol": 14.3}, "barrier": {"path": "One step, in the reactant's spin, in which a hydrogen moves from the ligand's β carbon to the centre, through a four-membered ring. No other mechanism was searched, and one may be faster.", "search": "It's the lowest found in 40 tries with the learned potential OrbMol-v2, refined in PBE0-D3(BJ). Only the potential's own saddle, which lies close by, was followed downhill to both sides.", "check_against_measurements": "This reaction counts as unchecked, as the check had too few cases like it. A check on 9 measured activation energies (of β-hydride elimination from alkyls of B, Al and Ga, and of the decay of SiH4, Si2H6 and GeH4) missed its marks, as only 5 gave a saddle in PBE0. With ωB97M-V added for such saddles, 9 of the same cases give one, and ωB97M-V is off by a mean of 10 kJ/mol (6.3%), and most on Si2H6, whose saddle lies under its products. Its changes between like molecules are 83% off, and too few are clear for a verdict.", "from_the_separate_reactants_to_the_saddle_without_tunnelling": {"enthalpy_at_298_K_kJ_per_mol": {"ωB97M-V": 227.1, "PBE0-D3(BJ)": 211.3, "r²SCAN-D4": 202.9, "ωB97M(2)": 225.2, "CCSD(T)": 230.5}, "agreement": "The 5 values agree on its sign. They span 28 kJ/mol, or 12% of ωB97M-V's.", "its_parts_kJ_per_mol": {"ωB97M-V electronic energy": 236.7, "spin–orbit shift": 0.0, "PBE0-D3(BJ) zero-point energy": -8.1, "heating to 298 K": -1.5}, "PBE0-D3(BJ)_entropy_at_298_K_J_per_mol_K": -12, "ωB97M-V_Gibbs_energy_at_1_bar_kJ_per_mol": {"298 K": 231, "500 K": 233, "700 K": 235}, "D3(BJ)_dispersion's_part_of_PBE0's_value_kJ_per_mol": -0.8}, "saddle_in_PBE0-D3(BJ)": {"imaginary_wavenumber_cm⁻¹": 335, "breaking": [{"bond": "C–H", "length_Å": 1.288, "order": 0.53}, {"bond": "Si–O", "length_Å": 2.288, "order": 0.17}], "forming": [{"bond": "Si–H", "length_Å": 1.725, "order": 0.27}], "moving_hydrogen's_intrinsic_charge_e": -0.07, "centre's_intrinsic_charge_e": 1.44, "atoms_Å": "Si 0.000 0.000 0.000; C 1.701 -0.956 -1.974; N 0.499 -0.245 -1.621; C -0.113 0.429 -2.742; H 2.480 -0.280 -2.355; H 2.115 -1.482 -1.112; H 1.501 -1.700 -2.754; H -1.015 0.950 -2.426; H -0.383 -0.286 -3.529; H 0.570 1.165 -3.189; C 0.937 1.572 2.151; N 0.959 1.171 0.761; C 1.952 1.910 0.010; H 0.690 2.637 2.235; H 1.922 1.423 2.609; H 0.214 0.995 2.718; H 2.956 1.739 0.416; H 1.949 1.616 -1.037; H 1.752 2.986 0.062; C -2.358 0.925 1.006; N -1.682 0.208 -0.052; C -2.512 -0.808 -0.663; H -1.732 1.734 1.379; H -2.615 0.271 1.848; H -3.281 1.367 0.618; H -1.957 -1.339 -1.437; H -3.391 -0.349 -1.127; H -2.865 -1.543 0.072; O -0.282 -1.016 2.031; C 0.320 -1.940 1.482; O 0.746 -3.030 1.692; H 0.568 -1.607 0.263"}}, "rates": {"method": "Transition-state theory for this one path, with no tunnelling or recrossing. It's capped where the step or its reverse would outrun the collisions of hard spheres 5 Å across. It's the forward rate alone, in the high-pressure limit, so a small molecule at a reactor's pressure can be far slower, and a surface far faster. The rates aren't checked against measurements, and an error of 10 kJ/mol changes one 8-fold at 300 °C. The methods share their entropies, whose error can be tenfold too, and isn't in the spread.", "200 °C": {"log10_of_the_rate_per_s": {"ωB97M-V": -12.6, "PBE0-D3(BJ)": -10.9, "r²SCAN-D4": -10.0, "ωB97M(2)": -12.4, "CCSD(T)": -13.0}, "spread_across_methods_in_powers_of_ten": 3.0, "in_ωB97M-V": {"set_by": "the saddle", "ΔH_kJ_per_mol": 226, "log10_of_the_prefactor_of_exp(−ΔH/RT)_per_s": 12.3}}, "300 °C": {"log10_of_the_rate_per_s": {"ωB97M-V": -8.2, "PBE0-D3(BJ)": -6.7, "r²SCAN-D4": -6.0, "ωB97M(2)": -8.0, "CCSD(T)": -8.5}, "spread_across_methods_in_powers_of_ten": 2.5, "in_ωB97M-V": {"set_by": "the saddle", "ΔH_kJ_per_mol": 226, "log10_of_the_prefactor_of_exp(−ΔH/RT)_per_s": 12.4}}, "400 °C": {"log10_of_the_rate_per_s": {"ωB97M-V": -5.0, "PBE0-D3(BJ)": -3.8, "r²SCAN-D4": -3.2, "ωB97M(2)": -4.9, "CCSD(T)": -5.3}, "spread_across_methods_in_powers_of_ten": 2.1, "in_ωB97M-V": {"set_by": "the saddle", "ΔH_kJ_per_mol": 225, "log10_of_the_prefactor_of_exp(−ΔH/RT)_per_s": 12.4}}}, "species": [{"species": "Si(NMe2)3(O2CH)", "name": "tris(dimethylamino)(formato)silane", "formula": "C7H19N3O2Si", "spin": "singlet", "starts_relaxed": {"by the learned potential": 40, "by DFT, until clearly higher": 3}, "in_PBE0-D3(BJ)": {"bonds_to_the_centre": [{"ligand": "NMe2", "count": 3, "distances_Å": {"Si–N": 1.699}, "bond_order": 0.85, "relaxed_force_constant_N_per_m": 446, "ligand's_intrinsic_charge_e": -0.34}, {"ligand": "O2CH", "count": 1, "binds": "by 1 of its 2 possible donor atoms", "distances_Å": {"Si–O": [1.712, 3.089]}, "sum_of_those_bonds'_orders": 0.61, "relaxed_force_constant_N_per_m": 295, "ligand's_intrinsic_charge_e": -0.53}], "angles_degrees": {"N–Si–N": [109, 113, 114], "N–Si–O": [102, 108, 111]}, "centre's_charge_e": {"intrinsic": 1.56, "Bader": 3.18}, "dipole_moment_D": 2.1, "highest_filled_level_eV": -6.37, "orbital_gap_eV": 6.11, "zero_point_energy_kJ_per_mol": 719.9, "entropy_at_298_K_J_per_mol_K": 562, "strongest_harmonic_infrared_bands_[cm⁻¹,km/mol]": [[1033, 346], [1274, 399], [1793, 326], [2984, 240], [3026, 261]], "atoms_Å": "Si 0.000 0.000 0.000; C -1.259 -1.418 1.955; N -0.682 -0.159 1.547; C -1.144 0.963 2.327; H -1.012 -1.638 3.001; H -2.354 -1.414 1.863; H -0.869 -2.233 1.343; H -0.642 1.876 2.008; H -0.919 0.808 3.388; H -2.226 1.113 2.225; C 1.814 -1.483 -1.446; N 1.297 -1.088 -0.158; C 2.130 -1.491 0.946; H 2.798 -1.036 -1.644; H 1.930 -2.572 -1.503; H 1.136 -1.179 -2.243; H 3.141 -1.064 0.872; H 2.239 -2.582 0.977; H 1.692 -1.164 1.888; C 1.784 2.064 -0.377; N 0.421 1.598 -0.398; C -0.540 2.635 -0.688; H 2.060 2.519 -1.337; H 1.943 2.821 0.403; H 2.468 1.237 -0.189; H -0.462 3.463 0.029; H -0.379 3.052 -1.690; H -1.557 2.247 -0.638; O -1.084 -0.561 -1.200; C -2.386 -0.360 -1.247; O -3.020 0.372 -0.536; H -2.847 -0.960 -2.046"}}, {"species": "SiH(NMe2)3", "name": "tris(dimethylamino)silane (3DMAS)", "formula": "C6H19N3Si", "spin": "singlet", "starts_relaxed": {"by the learned potential": 32, "by DFT, until clearly higher": 3}, "in_PBE0-D3(BJ)": {"bonds_to_the_centre": [{"ligand": "H", "count": 1, "distances_Å": {"Si–H": 1.49}, "bond_order": 0.85, "relaxed_force_constant_N_per_m": 272, "ligand's_intrinsic_charge_e": -0.19}, {"ligand": "NMe2", "count": 3, "distances_Å": {"Si–N": 1.72}, "bond_order": 0.83, "relaxed_force_constant_N_per_m": 409, "ligand's_intrinsic_charge_e": -0.37}], "angles_degrees": {"H–Si–N": [104, 118], "N–Si–N": [106, 120]}, "centre's_charge_e": {"intrinsic": 1.27, "Bader": 3.05}, "dipole_moment_D": 0.65, "highest_filled_level_eV": -5.84, "orbital_gap_eV": 5.58, "zero_point_energy_kJ_per_mol": 676.4, "entropy_at_298_K_J_per_mol_K": 493, "strongest_harmonic_infrared_bands_[cm⁻¹,km/mol]": [[1024, 388], [1248, 169], [1331, 208], [2979, 543], [3016, 316]], "atoms_Å": "Si 0.000 0.000 0.000; H -1.024 0.821 -0.705; C -0.105 -2.627 0.868; N -0.744 -1.541 0.170; C -1.816 -1.969 -0.690; H -0.821 -3.164 1.503; H 0.692 -2.250 1.511; H 0.335 -3.361 0.178; H -1.476 -2.673 -1.464; H -2.604 -2.472 -0.115; H -2.267 -1.111 -1.192; C 1.424 1.523 1.830; N 0.462 0.478 1.583; C -0.320 0.158 2.751; H 0.942 2.440 2.196; H 2.155 1.215 2.589; H 1.965 1.768 0.916; H -1.063 -0.602 2.516; H -0.846 1.041 3.141; H 0.318 -0.223 3.560; C 1.340 0.556 -2.359; N 1.406 0.160 -0.977; C 2.662 -0.445 -0.613; H 2.116 1.296 -2.594; H 1.482 -0.294 -3.043; H 0.372 1.007 -2.580; H 2.868 -1.353 -1.198; H 3.498 0.248 -0.779; H 2.662 -0.717 0.443"}}, {"species": "CO2", "name": "carbon dioxide", "formula": "CO2", "smiles": "O=C=O", "spin": "singlet"}], "run_times": ["search over shapes, conformers and spins, with the learned potential OrbMol-v2, 3 runs (3 to 32 atoms): 7 to 280 s each on 4 vCPUs (AMD EPYC).", "PBE0-D3(BJ) relaxations and vibrations, in the DFT code, 2 runs (29 to 32 atoms): 75 to 337 s each on 16 vCPUs (AMD EPYC).", "single points in four functionals, with PBE0's charges and bond orders, in the DFT code, 3 runs (29 to 32 atoms): 69 to 164 s each on 16 vCPUs (AMD EPYC).", "PBE0-D3(BJ) relaxations and vibrations, in the DFT code (3 atoms): 24 s on 4 vCPUs (AMD EPYC).", "single points in four functionals, with PBE0's charges and bond orders, in the DFT code (3 atoms): 18 s on 4 vCPUs (AMD EPYC).", "CCSD(T) in a triple-zeta basis, and MP2 in a quadruple-zeta one, in the DFT code, 3 runs (29 to 32 atoms): 32 to 73 s each on one H200.", "CCSD(T) in a triple-zeta basis, and MP2 in a quadruple-zeta one, in the DFT code (3 atoms): 6 s on 4 vCPUs (AMD EPYC).", "search for the saddle point, with the learned potential OrbMol-v2 (32 atoms): 1,258 s on 4 vCPUs (AMD EPYC).", "PBE0-D3(BJ) saddle search and vibrations, in the DFT code (32 atoms): 225 s on 16 vCPUs (AMD EPYC)."]}